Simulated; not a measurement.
{"formula": "GaBF4", "space_group": "I-42m", "property": "relaxed structure and formation energy", "method": {"name": "r²SCAN", "program": "dft", "known_error": "On oxides and halides in our tests, it missed measured formation enthalpies by 0.07 eV per atom and volumes by 1% on average. Its competing phases and elements may have used any of our builds. Put on one zero, their energies agreed within 0.13 meV per atom in nine of ten, but about one magnetic run in fifty ended in another state."}, "notes": ["A learned potential took the relaxation's first steps, and DFT finished it. No distortion of lower symmetry was looked for, except any that an order of spins or orbitals brings, so the crystal may be unstable against one.", "The hull is built from a list of measured and predicted phases of these elements, in the same method. Most of those were relaxed by a learned potential and then loosely by DFT, which in a few left the potential's cell as it was.", "The formation energy is relative to α-Ga, α-rhombohedral B and F₂ molecules.", "The gap of a halide in r²SCAN is typically 25 to 35% too narrow, by our tests."], "caution": "Some of these results are doubtful; see the notes after them.", "structure": {"cell": {"a": 5.218, "c": 6.757}, "sites": [["Ga", "2a", 0, 0, 0], ["B", "2b", 0, 0, 0.5], ["F", "8i", 0.1544, 0.1544, 0.3787]], "relaxed_in": "r²SCAN", "before_relaxation": {"source": "a calculated one, made by putting other elements into a structure from the Materials Project or the Crystallography Open Database and relaxing it with the learned potential PET-OMat", "space_group": "I-42m", "cell": {"a": 5.294, "c": 6.944}, "sites": [["Ga", "2a", 0, 0, 0], ["B", "2b", 0, 0, 0.5], ["F", "8i", 0.1541, 0.1541, 0.3805]]}}, "values": {"formation_energy_eV_per_atom": -2.615, "energy_above_hull_meV_per_atom": 29, "cohesive_energy_eV_per_atom": 4.71, "band_gap_eV": 5.27, "gap_is_direct": false, "least_direct_gap_eV": 5.42, "density_g_per_cm3": 2.83, "volume_Å3_per_atom": 15.33, "magnetic_order": "none", "dimensions_of_bonding": 3, "is_polar": false, "nearest_neighbours_Å": {"B–F": 1.4, "Ga–F": 2.68}, "neighbours": {"Ga": "8 F (4 at 2.68 and 4 at 2.80 Å)", "B": "4 F at 1.40 Å", "F": "1 B at 1.40 Å and 2 Ga at 2.68 and 2.80 Å"}, "lowest_mixture_of_other_formulas": [{"formula": "BF3", "space_group": "P2_1/c", "share_of_atoms": 0.667, "formation_energy_eV_per_atom": -2.998, "structure_is_from": "the Materials Project"}, {"formula": "GaF3", "space_group": "R-3c", "share_of_atoms": 0.222, "formation_energy_eV_per_atom": -2.903, "structure_is_from": "the Materials Project"}, {"formula": "Ga", "share_of_atoms": 0.111}], "energy_above_that_mixture_meV_per_atom": 29}, "notes_on_the_results": {"notes": ["Through its 8 F, Ga shares edges with 2 B, and corners with 8 Ga and 4 B. Through its 4 F, B shares edges with 2 Ga, and corners with 4 Ga.", "Another structure of this formula, one built by analogy with a form of InBF₄, in space group Pnma, lies 18 meV per atom below the crystal. That structure has a formation energy of −2.632 eV per atom and 14.0 Å³ per atom, and is listed with 24 atoms in its primitive cell. On its own mesh of k-points, that structure's gap is 5.4 eV in r²SCAN.", "No moments survive from a start with parallel spins.", "The band gap is indirect, from a point near k = (0.17, 0, 1) to the zone-boundary point k = (0.5, 0, 0.5). The least direct gap lies at the zone-boundary point k = (0.5, 0, 0.5). Here k is in the reciprocal axes of the conventional cell."]}, "run_times": {"relaxation_and_ground_state": ["r²SCAN single point (6 atoms, 5×5×5 k-mesh, spin-polarised): 5 s on 4 vCPUs (AMD EPYC).", "r²SCAN relaxation, 2 runs (6 atoms): 6 s (432 k-points, 2 steps) and 10 s (5×5×5 k-mesh, 8 steps) on 4 vCPUs (AMD EPYC).", "r²SCAN single point with band energies, 2 runs (6 atoms, 5×5×5 k-mesh): 6 s (bands at 12 k-points) and 7 s (bands at 61 k-points) on 4 vCPUs (AMD EPYC).", "Together these used 2.3 vCPU-minutes."]}}